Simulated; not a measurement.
{"material": "amorphous Si₆₀N₂₁B₁₁H₈ at 2.279 g/cm³", "nominal_atomic_percent": {"B": 11.0, "H": 8.0, "N": 21.0, "Si": 60.0}, "how_its_cells_were_made": "Learned potentials (NEPs) cooled 6 melts of about 106 atoms (starting temperature 2900 to 3400 K) at 6.4 to 7.4 K/ps, at the stated density. Of several coolings of each, the amorphous one of lowest energy was annealed by the learned potential PET-MAD. The amorphous ones were 5 from NEP89 and 1 from the NEP fitted to PBEsol. VASP, in r²SCAN+rVV10 without spin, then relaxed each glass's atoms at 0 K. Springs hindered gas molecules from forming while it was hot. The density is an input. So fast a quench leaves far more dangling bonds than a real film has, and the composition may really crystallise or unmix.", "caution": "Some of these results are doubtful; see the notes after them.", "cells": 6, "density": {"method": "It's an input.", "g_per_cm3": 2.28}, "pressure": {"method": "The static pressure at that density, in r²SCAN+rVV10 by our DFT code.", "known_error": "It was within 1.5 GPa of VASP's in 19 films. It depends on the quench, and isn't a prediction of a deposited film's stress.", "gpa": -1.2}, "thermal_conductivity": {"method": "Calculated by the harmonic theory of Allen and Feldman, in r²SCAN+rVV10 without spin, by our plane-wave PAW DFT code. That relaxed each cell's atoms again at its volume, to 0.003 eV/Å, and found its force constants by perturbation theory, at 500 eV and the k-point (¼, ¼, ¼). They were interpolated to 4×4×4 wavevectors, with the long-ranged forces of the Born charges. Those forces are left out in cells 1, 2, 3, 4 and 5, where the filled and empty levels at that k-point, which may be a defect's, lie within 0.5 eV, and the levels there are smeared by 0.05 eV. A mode's diffusivity sums its couplings to the others by the heat flux, and we gave that sum's delta function a Gaussian's standard deviation of 1.3 meV, which is four spacings of the lower half of the modes. The modes have Bose–Einstein statistics, and the structure is frozen at every temperature. Anharmonicity, the long free paths of sound waves, any electrons' heat and a film's interfaces are left out.", "known_error": "It failed its check, and can read far too low. For 17 films of silicon nitride, silicon and carbon at room temperature, it gave a median 0.7 of the measured value, and 0.4 to 1.0 for eight in ten. It told them apart no better than one constant does. Hydrogenated silicon came out at a third of the measured value, and a bulk diamond-like carbon at under a tenth. Three carbon films read 0.8 to 1.5 at room temperature, and 0.4 to 0.9 at 100 K.", "numerical_tests": "In tests on ten networks' cells, more k-points moved the value at 300 K by 1% or less, and the Born charges' forces by up to 3%. Twice the atoms raised silicon's by 11%. VASP's force constants, with our own sum, agreed within about 1% in one cell.", "cautions": ["Some of these results are doubtful; see the notes after them."], "at_300_k_w_per_m_k": 0.701, "its_standard_error_over_the_cells": 0.009, "by_cell_at_300_k_w_per_m_k": {"1": 0.738, "2": 0.688, "3": 0.71, "4": 0.691, "5": 0.705, "6": 0.671}, "thermal_diffusivity_at_300_k_mm2_per_s": 0.398, "by_temperature_w_per_m_k": {"100 K": 0.384, "150 K": 0.525, "200 K": 0.611, "250 K": 0.665, "300 K": 0.701, "400 K": 0.741, "500 K": 0.763, "600 K": 0.776}, "notes_on_the_results": {"cautions": ["In cells 1, 2, 3, 4 and 5, halving or doubling the Gaussian changes the value at 100 K by 12 to 15%."]}}, "minimum_thermal_conductivity": {"method": "Cahill and Pohl's formula, for comparison, with the speeds of sound from Voigt's averages of VASP's r²SCAN+rVV10 elastic constants. For those a learned potential proposed how the ions follow a strain.", "known_error": "For 17 films, the value at 300 K was a median 0.75 of the measured one, and 0.55 to 1.5 for eight in ten. It told them apart no better than one constant does.", "longitudinal_and_transverse_speeds_km_per_s": [7.85, 4.58], "at_300_k_w_per_m_k": 1.2, "at_high_temperature_w_per_m_k": 1.5}, "thermodynamics": {"method": "Our harmonic sums over the same r²SCAN+rVV10 modes of our DFT code, at constant volume.", "known_error": "They weren't checked against measurements. They leave out anharmonicity, expansion, the glass transition and the configurational entropy.", "heat_capacity_j_per_g_k": {"100 K": 0.27, "150 K": 0.442, "200 K": 0.581, "250 K": 0.689, "300 K": 0.773, "400 K": 0.89, "500 K": 0.966, "600 K": 1.02}, "vibrational_entropy_at_300_k_j_per_k_and_mole_of_atoms": 15.0, "zero_point_energy_mev_per_atom": 96.7}, "vibrations": {"method": "Our sums over the same harmonic r²SCAN+rVV10 modes and Allen–Feldman diffusivities of our DFT code, with the cells pooled. A participation ratio is 1 where all atoms share a mode's energy equally.", "known_error": "They weren't checked against measurements. In four cells of various glasses, VASP's wavenumbers agreed within about 5 cm⁻¹ (root mean square). So small a cell describes the lowest band poorly, and overstates a localised mode's participation ratio.", "columns": ["per cent of the modes", "their mean diffusivity in mm²/s", "per cent of the conductivity at 300 K", "their mean participation ratio at Γ", "per cent of the infrared intensity at Γ, by the Born charges of cell 6"], "by_wavenumber_per_cm": {"0 to 200": [19.6, 0.717, 52.5, 0.38, 1.1], "200 to 400": [27.5, 0.409, 36.7, 0.41, 3.6], "400 to 600": [23.9, 0.155, 9.6, 0.26, 7.7], "600 to 800": [11.0, 0.045, 0.8, 0.11, 10.5], "800 to 1000": [8.2, 0.035, 0.3, 0.08, 27.3], "1000 to 1200": [4.3, 0.019, 0.0, 0.06, 15.3], "1200 to 1400": [2.7, 0.021, 0.0, 0.07, 28.5], "1400 to 1600": [0.2, 0.002, 0.0, 0.02, 2.3], "1600 to 1800": [0.1, 0.0, 0.0, 0.01, 0.0], "1800 to 2000": [0.1, 0.0, 0.0, 0.01, 0.0], "2000 to 2200": [1.3, 0.001, 0.0, 0.01, 2.0], "2200 to 2400": [0.5, 0.0, 0.0, 0.01, 0.0], "2400 to 2600": [0.6, 0.0, 0.0, 0.01, 1.7], "2600 to 2800": [0.1, 0.0, 0.0, 0.01, 0.0], "3400 to 3600": [0.1, 0.0, 0.0, 0.01, 0.0]}}, "notes_on_the_results": {"caution": ["Some or all of this glass's cells have partly unmixed, into domains about as wide as a cell. So the values can depend on the cell's size, and needn't be a uniform glass's."]}, "run_times": ["r²SCAN+rVV10 relaxation, perturbation theory and Allen–Feldman sums in our DFT code, 5 runs (105 atoms): 579 to 679 s each on 16 vCPUs (AMD EPYC).", "r²SCAN+rVV10 relaxation, perturbation theory with a field and Allen–Feldman sums in our DFT code (109 atoms): 856 s on 16 vCPUs (AMD EPYC)."]}